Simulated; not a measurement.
{"formula": "GdTe", "space_group": "Fm-3m", "property": "optical response and colour of a metal", "method": {"name": "r²SCAN+rVV10", "program": "dft", "known_error": "In our tests on 21 metals, its reflectance near 633 nm missed the measured one by 4 percentage points in the median, but by 19 to 28 in copper, TiN and AuAl₂, and in an earlier test by 38 in VN."}, "notes": ["The spectrum is that of independent particles, without local fields or spin–orbit coupling. The free electrons' damping isn't calculated, but taken as 0.1 eV. The transitions between bands are smeared by 0.1 eV, and their lifetimes, which would smooth peaks and dips, are left out.", "A reflectance is a flat surface's at normal incidence, and the colour is that of its mirror reflection in daylight. They and ε are means over polarisations. The film is free-standing and has that mean ε, and the sunlight is AM1.5G. The sphere is far smaller than the wavelength, and a value for a range is a mean over photon energy. The dip is the lowest clear local minimum from 390 to 750 nm, and its place is only rough.", "The lowest plasmon is taken as the first energy at which ε₁ rises through zero with an ε₂ under 2, or under 5 if that zero is sharp. The strongest peak of energy loss can lie far higher. Over 8 eV ε₁ often grazes zero, so the plasmon can be many eV wide, and another zero could have counted. Its energy hasn't been tested against measurement.", "The remaining notes are on the crystal's structure and ground state.", "A real form can lie above another if it is made at high pressure or temperature. DFT can also misrank two forms, as r²SCAN puts rutile above anatase, and hcp Co above bcc."], "caution": "The crystal's structure or ground state is in some doubt; see the notes after the results.", "values": {"unscreened_plasma_energy_of_free_electrons_eV": 4.31, "polarisation_of_plasmon_and_onset": "in the direction in which the crystal conducts best", "lowest_plasmon_eV": 13.96, "interband_onset_eV": null, "reflectance_percent": {"450 nm": 12, "550 nm": 27, "633 nm": 51, "650 nm": 56}, "permittivity_at_633_nm": {"ε1": -3.0, "ε2": 3.5}, "dip_in_reflectance": {"wavelength_nm": 470, "reflectance_percent": 11}, "interband_ε2": {"0.5 eV": 5.0, "0.75 eV": 19, "1 eV": 28, "1.25 eV": 18, "1.5 eV": 7.9, "2 eV": 3.2, "3 eV": 2.1, "5 eV": 9.6}, "plasmonic_quality_−ε1/ε2_at_633_nm": 0.85, "colour_CIELAB": {"L*": 61, "a*": 19, "b*": 32, "C*": 37}, "sunlight_absorbed_by_an_opaque_piece_percent": 47, "daylight_through_a_10_nm_film_percent": 73, "width_of_hyperbolic_range_eV": null, "absorption_of_a_small_sphere_in_water_um2_per_um3": {"400 to 700 nm": 29, "700 to 1350 nm": 10}, "mean_interband_ε2_from_800_to_2500_nm": 17}, "structure": {"cell": {"a": 6.193}, "sites": [["Gd", "4a", 0, 0, 0], ["Te", "4b", 0.5, 0.5, 0.5]], "relaxed_in": "r²SCAN+rVV10", "starting_structure": "a calculated one from the Materials Project"}, "ground_state": {"method": "r²SCAN+rVV10", "program": "dft", "energy_above_hull_meV_per_atom": 40, "magnetic_order": "antiferromagnetic"}, "notes_on_the_results": {"notes": ["The free electrons' plasma energy is 4.31 eV (4.8 at 45° from b, 4.8 at 35° from a and 3.0 at 55° from c). The plasmon is given for light polarised in the direction in which the crystal conducts best. That polarisation's ε₁ first rises through zero at 2.27 eV, but with an ε₂ of 2.5 that is too damped to count as a plasmon. With such a loss a zero counts only if its width is under a fifth of its energy, and this one's width is 0.76 eV. The lowest zero that is sharp, or has little loss, is the plasmon at 13.96 eV.", "Up to 8 eV, the mean ε₂ of the transitions between bands has local peaks of 29 at 1.0 eV and 9.7 at 5.0 eV. For light polarised in the direction in which the crystal conducts best, the ε₂ of the transitions between bands is already over 1 at 0.3 eV, the lowest energy that is looked at, so no onset is given. A clear window, in which it stays under 1 just above the plasmon, is looked for only where the plasmon lies under 5 eV.", "At 633 nm, depending on the polarisation, the reflectance runs from 51 to 53%, a contrast of 2 points.", "Between 0.5 and 5 eV, a small sphere of it in water absorbs with its most prominent peak at 1.94 eV, where its cross-section for each volume is 59 μm² per μm³ and ε is −2.8 + 3.0i for the polarisation that absorbs most. The sphere's plasmon needs ε₁ near −3.5 and a small ε₂.", "From 0.53 eV to 0.66 eV the crystal is hyperbolic: ε₁ is negative for one polarisation and positive for another, and in both larger in size than ε₂. The loss matters least at 0.57 eV, where ε is −63 + 17i at 38° from c and 21 + 16i at 55° from c. Its lower end is set by the positive ε₁, and just beyond it ε is 11 + 12i at 55° from c. Its upper end is set by the positive ε₁, and just beyond it ε is 30 + 31i at 55° from c.", "These are the figures of the magnetic order that is given, and can change much with that order. The plasma energy and colour can be far off if the moments are false. Its magnetic order, with its orbitals, has less symmetry than the structure, and so adds to any difference between polarisations. Domains, or warmth, would average that part out. r²SCAN+rVV10 misplaces the f levels of Gd, so the transitions from or to them are unreliable.", "The order of its spins splits polarisations that the structure makes alike, so its contrast between polarisations and any hyperbolic range may owe something to that order, and aren't given as values.", "The remaining notes are on the crystal's structure and ground state.", "The crystal lies 40 meV per atom above another structure of this formula, one from the Materials Project in space group P-6m2.", "In its magnetic order, a distortion strains the crystal by up to 0.3%, which is averaged out in the structure that is given.", "r²SCAN+rVV10 can choose the wrong magnetic order in a metal."]}, "run_times": {"this_property": ["r²SCAN+rVV10 single point with independent-particle optics (4 atoms, 2,048 k-points, 57 empty bands, spin-polarised): 12 min on 16 vCPUs (AMD EPYC)."]}}